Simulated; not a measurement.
{"formula": "Ag2Au3Ga", "space_group": "C2/c", "property": "relaxed structure and formation energy", "method": {"name": "r²SCAN", "program": "dft", "known_error": "On alloys and other crystals with few anions or none in our tests, it missed measured formation enthalpies by 0.05 eV per atom and volumes by 1.5% on average. Its competing phases and elements may have used any of our builds. Put on one zero, their energies agreed within 0.13 meV per atom in nine of ten, but about one magnetic run in fifty ended in another state."}, "notes": ["A learned potential took the relaxation's first steps, and DFT finished it. No distortion of lower symmetry was looked for, except any that an order of spins or orbitals brings, so the crystal may be unstable against one.", "The values with spin–orbit coupling rest on a further run, with no atom moved. All the others leave it out.", "The hull is built from a list of measured and predicted phases of these elements, in the same method. Most of those were relaxed by a learned potential and then loosely by DFT, which in a few left the potential's cell as it was.", "In our tests the cohesive energies of 22 transition metals missed by 0.4 eV per atom on average, and a compound carries its elements' errors in proportion.", "The states at the Fermi level are averaged over about 0.1 eV.", "A label such as Au1 counts that element's sites, in the structure's order.", "The formation energy is relative to fcc Ag, fcc Au and α-Ga.", "Our list of phases has no other structure of this formula, so none was compared."], "structure": {"cell": {"a": 7.269, "b": 8.043, "c": 7.283, "beta": 102.15}, "sites": [["Ag", "8f", 0.1284, 0.2383, 0.1296], ["Au", "4e", 0, 0.9107, 0.25], ["Au", "8f", 0.2252, 0.421, 0.4926], ["Ga", "4e", 0, 0.5931, 0.25]], "relaxed_in": "r²SCAN", "before_relaxation": {"source": "a calculated one from the Alexandria database", "space_group": "C2/c", "cell": {"a": 7.304, "b": 8.195, "c": 7.331, "beta": 101.94}, "sites": [["Ag", "8f", 0.129, 0.2384, 0.1295], ["Au", "4e", 0, 0.9118, 0.25], ["Au", "8f", 0.225, 0.42, 0.4911], ["Ga", "4e", 0, 0.5953, 0.25]]}}, "values": {"formation_energy_eV_per_atom": -0.104, "energy_above_hull_meV_per_atom": 22, "cohesive_energy_eV_per_atom": 3.24, "band_gap_eV": 0.0, "states_at_fermi_level_per_eV_per_atom": 0.28, "unenhanced_sommerfeld_coefficient_mJ_per_K2_per_mol_of_atoms": 0.66, "density_g_per_cm3": 13.98, "volume_Å3_per_atom": 17.34, "magnetic_order": "none", "formation_energy_with_spin_orbit_eV_per_atom": -0.105, "band_gap_with_spin_orbit_eV": 0.0, "states_at_fermi_level_with_spin_orbit_per_eV_per_atom": 0.28, "dimensions_of_bonding": 3, "is_polar": false, "nearest_neighbours_Å": {"Au–Ga": 2.55, "Ag–Ag": 2.82}, "neighbours": {"Ag": "2 Ag at 2.82 and 2.85 Å, 3 Ga (1 at 2.90, 1 at 3.04 and 1 at 3.18 Å) and 9 Au at 2.93 to 3.16 Å", "Au1": "1 Ga at 2.55 Å, 4 Au (2 at 2.79 and 2 at 2.93 Å) and 6 Ag (2 at 2.98, 2 at 2.99 and 2 at 3.00 Å)", "Au2": "2 Ga at 2.55 and 2.74 Å, 3 Au (1 at 2.77, 1 at 2.79 and 1 at 2.93 Å) and 6 Ag at 2.93 to 3.16 Å", "Ga": "5 Au (3 at 2.55 and 2 at 2.74 Å) and 6 Ag (2 at 2.90, 2 at 3.04 and 2 at 3.18 Å)"}, "shortest_distances_of_other_pairs_Å": {"Ga–Ga": 3.94}, "lowest_mixture_of_other_formulas": [{"formula": "AgAu", "space_group": "P4/mmm", "share_of_atoms": 0.667, "formation_energy_eV_per_atom": -0.079, "structure_is_by_analogy": true}, {"formula": "AuGa", "space_group": "Pnma", "share_of_atoms": 0.333, "formation_energy_eV_per_atom": -0.219, "structure_is_from": "the Materials Project"}], "energy_above_that_mixture_meV_per_atom": 22}, "notes_on_the_results": {"notes": ["The relaxed crystal is itself among the listed phases, one from Alexandria.", "No lower state came from starting with parallel spins."]}, "run_times": {"relaxation_and_ground_state": ["The learned potential PET-MAD, first guess at the structure, which DFT may not use (12 atoms): 19 s on 4 vCPUs (AMD EPYC).", "r²SCAN single point, 3 runs (12 atoms): from 11 s (175 k-points, light settings) to 17 s (175 k-points, spin-polarised, light settings) on 4 vCPUs, summing to 40 s.", "r²SCAN single point, 2 runs (12 atoms): 16 s (432 k-points) and 18 s (175 k-points, spin-polarised, light settings) on 16 vCPUs (AMD EPYC).", "r²SCAN relaxation, 2 runs (12 atoms): 77 s (192 k-points, 5 steps) and 79 s (432 k-points, 4 steps) on 4 vCPUs (Intel Xeon).", "r²SCAN single point with band energies (12 atoms, 240 k-points, bands at 295 k-points): 77 s on 4 vCPUs (Intel Xeon 6975P-C).", "r²SCAN single point with density of states (12 atoms, 96 k-points, 768-point k-mesh for the density of states): 53 s on 4 vCPUs (AMD EPYC).", "r²SCAN+SOC single point with density of states (12 atoms, 96 k-points, 768-point k-mesh for the density of states): 64 s on 16 vCPUs (Intel Xeon).", "Together these used 49 vCPU-minutes."]}}